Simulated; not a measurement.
{"formula": "Rb2Co3S4", "space_group": "Ibam", "property": "electronic permittivity and Born charges", "method": {"name": "HSE06 perturbation theory, with the ions held, on the structure from r²SCAN, in its magnetic order and averaged over that order's domains", "program": "dft", "known_error": "In our tests of HSE06 on 15 magnetic insulators, beside four in which it gave no value or didn't finish, the electronic permittivity was typically 6% from the measured one, and no crystal's mean error was much over 10%, except in two compounds of Eu, whose values were 20 and 51% too high."}, "notes": ["The indices and the reflectance, at normal incidence, hold well below the gap and above the vibrations, and the polarisability is by Clausius and Mossotti's relation. A single permittivity is a mean over directions, and the single index and the reflectance follow from the mean electronic permittivity. The principal indices are listed lowest first, and the birefringence is their spread.", "Tensors have x along a and y in the plane of a and b, and a Born tensor is that of the atom at its site's listed position, with a row for each direction of the field. An element's sites are numbered in the structure's order.", "The structure's stability wasn't tested in HSE06.", "The remaining notes are on the crystal's structure and ground state.", "r²SCAN's large moments can open a gap in a chalcogenide or pnictide of Fe, Co or Ni that is really a metal, as FeSe is, though a real gap may also be over twice as wide.", "r²SCAN can choose the wrong magnetic order, or give one to a crystal that really has none."], "caution": "Some of these results are doubtful; see the notes after them.", "values": {"electronic_permittivity": 4.88, "refractive_index": 2.21, "principal_refractive_indices": [1.972, 2.312, 2.324], "birefringence": 0.352, "reflectance_below_the_gap": 0.142, "electronic_polarisability_Å3_per_formula_unit": 27.6, "electronic_permittivity_tensor": [[5.4, 0, 0], [0, 5.35, 0], [0, 0, 3.89]], "born_charges_e": [{"site": "Rb", "mean": 1.36, "tensor": [[1.18, 0.11, 0], [0.01, 1.18, 0], [0, 0, 1.71]]}, {"site": "Co1", "mean": 1.52, "tensor": [[1.4, 0, 0], [0, 2.56, 0], [0, 0, 0.58]]}, {"site": "Co2", "mean": 1.52, "tensor": [[2.17, 0, 0.43], [0, 1.63, 0], [0.04, 0, 0.76]]}, {"site": "S", "mean": -1.82, "tensor": [[-2.03, -0.31, 0.09], [-0.43, -2.04, -0.2], [0.16, -0.21, -1.38]]}]}, "structure": {"cell": {"a": 5.568, "b": 11.051, "c": 13.331}, "sites": [["Rb", "8j", 0.2339, 0.3786, 0], ["Co", "4a", 0, 0, 0.25], ["Co", "8g", 0, 0.2656, 0.25], ["S", "16k", 0.2242, 0.1314, 0.1557]], "relaxed_in": "r²SCAN", "starting_structure": "a calculated one from the Materials Project"}, "ground_state": {"method": "r²SCAN", "program": "dft", "energy_above_hull_meV_per_atom": 0, "magnetic_order": "antiferromagnetic"}, "notes_on_the_results": {"notes": ["Where the gap without exact exchange is narrow or closed, as it is here, HSE06's electronic permittivity can be far off.", "The remaining notes are on the crystal's structure and ground state.", "A non-collinear magnetic order, of which none was calculated, is likely to be lower.", "In its magnetic order, a distortion strains the crystal by up to 0.4% and shifts atoms by up to 0.03 Å, which is averaged out in the structure that is given."]}, "run_times": {"this_property": ["HSE06 single point (36 atoms, 12 k-points, spin-polarised): 3.7 min on 16 vCPUs (Intel Xeon).", "HSE06 DFPT permittivity and Born charges with their ground state (36 atoms, 12 k-points, further k-points of its own for the field's response, spin-polarised): 16 min on 32 vCPUs (AMD EPYC).", "Together these used 9.8 vCPU-hours."]}}